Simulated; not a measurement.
{"formula": "Cu2GaSeS2", "space_group": "Cc", "property": "Bader charges", "method": {"name": "r²SCAN, with Bader's analysis of the density", "program": "our DFT code", "known_error": "In our tests on over 100 crystals, our DFT code's and VASP's mean charges of an element differed by 0.01 e in the median, and by about 0.3 e at most, in perchlorates, where our DFT code's match a calculation with all the electrons."}, "notes": ["A Bader charge is not an oxidation state: in a salt it's usually smaller, and in an alloy it also counts how the atoms share the space.", "Our own script averages the atoms' charges, and gives any maximum of the density on a bond between two like atoms of a non-metal or metalloid to those atoms.", "Electrons between the atoms, as in an electride, count as an atom's unless the density has a maximum there."], "values": {"mean_charges_e": {"Cu": 0.58, "Ga": 1.17, "Se": -0.71, "S": -0.82}, "mean_basin_volumes_Å3": {"Cu": 13.6, "Ga": 13.3, "Se": 27.6, "S": 23.5}}, "structure": {"cell": {"a": 6.576, "b": 11.337, "c": 6.534, "beta": 109.26}, "sites": [["Cu", "4a", 0, 0.0822, 0], ["Cu", "4a", 0.0356, 0.2401, 0.5024], ["Ga", "4a", 0.0379, 0.4084, 0.0232], ["Se", "4a", 0.3942, 0.0871, 0.1303], ["S", "4a", 0.3989, 0.2535, 0.6363], ["S", "4a", 0.4035, 0.416, 0.1353]], "relaxed_in": "r²SCAN", "starting_structure": "a calculated one from the Open Quantum Materials Database"}, "ground_state": {"method": "r²SCAN", "program": "our DFT code", "energy_above_hull_meV_per_atom": 1, "magnetic_order": "none"}, "run_times": {"this_property": ["Our DFT code, r²SCAN single point with Bader charges (12 atoms, 448 k-points): 35 s on 16 vCPUs (AMD EPYC)."]}}